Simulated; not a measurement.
{"formula": "ErAl3C3", "space_group": "P6_3/mmc", "property": "Bader charges", "method": {"name": "r²SCAN, with Bader's analysis of the density", "program": "our DFT code", "known_error": "In our tests on ten compounds of lanthanides with 4f in the core, our DFT code's charge on the lanthanide was 0.03 to 0.08 e higher than VASP's, and no other element's differed by more."}, "notes": ["Sites are numbered by element in the order of the structure's list, and are given only where an element's atoms differ by 0.05 e or more.", "A Bader charge is not an oxidation state: in a salt it's usually smaller, and in an alloy it also counts how the atoms share the space.", "Our own script averages the atoms' charges, and gives any maximum of the density on a bond between two like atoms of a non-metal or metalloid to those atoms.", "The remaining notes are on the crystal's structure and ground state.", "Er is calculated as trivalent, with its 4f electrons held in the core, so their moment and levels are left out. Its PAW file is pslibrary's, regenerated with an added f projector that was set by agreement with VASP."], "caution": "The crystal's structure or ground state is in some doubt; see the notes after the results.", "structure": {"cell": {"a": 3.405, "c": 17.172}, "sites": [["Er", "2a", 0, 0, 0], ["Al", "2c", "1/3", "2/3", 0.25], ["Al", "4f", "1/3", "2/3", 0.6333], ["C", "2d", "1/3", "2/3", 0.75], ["C", "4f", "1/3", "2/3", 0.092]], "relaxed_in": "r²SCAN", "starting_structure": "a calculated one from the Materials Project"}, "values": {"mean_charges_e": {"Er": 1.77, "Al": 2.34, "C": -2.94}, "charges_of_unlike_sites_e": {"C1": -3.23, "C2": -2.79}, "mean_basin_volumes_Å3": {"Er": 13.2, "Al": 4.5, "C": 19.9}}, "ground_state": {"method": "r²SCAN", "program": "our DFT code", "energy_above_hull_meV_per_atom": 0, "magnetic_order_without_4f_moments": "none"}, "notes_on_the_results": {"notes": ["The remaining notes are on the crystal's structure and ground state.", "In r²SCAN, a gap as narrow as this crystal's is often half the real one, or less."]}, "run_times": {"this_property": ["Our DFT code, r²SCAN single point with Bader charges (14 atoms, 363 k-points): 23 s on 4 vCPUs (AMD EPYC)."]}}